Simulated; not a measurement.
{"formula": "Zr4AuZn5", "space_group": "C2/m", "property": "optical response and colour of a metal", "method": {"name": "r²SCAN", "program": "dft", "known_error": "In our tests on 21 metals, its reflectance near 633 nm missed the measured one by 4 percentage points in the median, but by 19 to 28 in copper, TiN and AuAl₂, and in an earlier test by 38 in VN."}, "notes": ["The spectrum is that of independent particles, without local fields or spin–orbit coupling. The free electrons' damping isn't calculated, but taken as 0.1 eV. The transitions between bands are smeared by 0.1 eV, and their lifetimes, which would smooth peaks and dips, are left out.", "A reflectance is a flat surface's at normal incidence, and the colour is that of its mirror reflection in daylight. They and ε are means over polarisations. The film is free-standing and has that mean ε, and the sunlight is AM1.5G. The sphere is far smaller than the wavelength, and a value for a range is a mean over photon energy.", "The lowest plasmon is taken as the first energy at which ε₁ rises through zero with an ε₂ under 2, or under 5 if that zero is sharp. The strongest peak of energy loss can lie far higher. Over 8 eV ε₁ often grazes zero, so the plasmon can be many eV wide, and another zero could have counted. Its energy hasn't been tested against measurement."], "structure": {"cell": {"a": 15.123, "b": 4.211, "c": 5.657, "beta": 96.83}, "sites": [["Zr", "4i", 0.1847, 0, 0.3617], ["Zr", "4i", 0.3886, 0, 0.2379], ["Au", "2a", 0, 0, 0], ["Zn", "2c", 0, 0, 0.5], ["Zn", "4i", 0.2377, 0, 0.8713], ["Zn", "4i", 0.4262, 0, 0.7519]], "relaxed_in": "r²SCAN", "starting_structure": "a calculated one from the Alexandria database"}, "values": {"unscreened_plasma_energy_of_free_electrons_eV": 3.08, "least_unscreened_plasma_energy_over_polarisations_eV": 2.35, "polarisation_of_plasmon_and_onset": "in the direction in which the crystal conducts best", "lowest_plasmon_eV": 14.76, "interband_onset_eV": null, "reflectance_percent": {"450 nm": 44, "550 nm": 46, "633 nm": 52, "650 nm": 53}, "permittivity_at_633_nm": {"ε1": -1.4, "ε2": 16}, "interband_ε2": {"0.5 eV": 81, "0.75 eV": 50, "1 eV": 35, "1.25 eV": 25, "1.5 eV": 22, "2 eV": 16, "3 eV": 13, "5 eV": 8.8}, "plasmonic_quality_−ε1/ε2_at_633_nm": 0.08, "colour_CIELAB": {"L*": 74, "a*": 4, "b*": 3, "C*": 5}, "sunlight_absorbed_by_an_opaque_piece_percent": 44, "daylight_through_a_10_nm_film_percent": 31, "width_of_hyperbolic_range_eV": 0.0, "absorption_of_a_small_sphere_in_water_um2_per_um3": {"400 to 700 nm": 17, "700 to 1350 nm": 6.0}, "mean_interband_ε2_from_800_to_2500_nm": 39}, "ground_state": {"method": "r²SCAN", "program": "dft", "energy_above_hull_meV_per_atom": 76, "magnetic_order": "none"}, "notes_on_the_results": {"notes": ["The free electrons' plasma energy is 3.08 eV (3.4 along b, 3.4 along c and 2.3 perpendicular to the bc plane). The plasmon is given for light polarised in the direction in which the crystal conducts best. That polarisation's ε₁ first rises through zero at 1.91 eV, but with an ε₂ of 16 that is too damped to count as a plasmon. The lowest zero that is sharp, or has little loss, is the plasmon at 14.76 eV.", "For light polarised in the direction in which the crystal conducts best, the ε₂ of the transitions between bands is already over 1 at 0.3 eV, the lowest energy that is looked at, so no onset is given. A clear window, in which it stays under 1 just above the plasmon, is looked for only where the plasmon lies under 5 eV.", "At 633 nm, by axis, ε is −3.7 + 16i at 9° from a, −0.60 + 17i nearly perpendicular to the ab plane and 0.21 + 15i along b. Depending on the polarisation, the reflectance runs from 49 to 53%, a contrast of 4 points.", "The absorption of a small sphere of it in water has no strong, clear peak between 0.5 and 5 eV, but rises to 55 μm² per μm³ by 5 eV. The sphere's plasmon needs ε₁ near −3.5 and a small ε₂.", "From 2.94 eV to 5.50 eV, ε₁ is negative for one polarisation and positive for another, and that is the widest of several such stretches. But to count as hyperbolic it has to be larger in size than ε₂ in both, and no such range is 0.05 eV wide. Within that stretch it comes nearest at 3.76 eV, where ε is −2.9 + 11i at 12° from a and 2.1 + 10i at 19° from c."]}, "run_times": {"this_property": ["r²SCAN single point with independent-particle optics (10 atoms, 360 k-points, 180-point k-mesh for the optics, 138 bands, k·p interpolation between the k-points): 42 s on 16 vCPUs (AMD EPYC)."]}}